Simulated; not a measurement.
{"formula": "Ga2Te5", "space_group": "Cc", "property": "second-order optical susceptibility", "method": {"name": "r²SCAN perturbation theory to third order, for the electrons at low frequency with the ions held, on the structure from r²SCAN+rVV10", "program": "The DFT code, with our own scripts for the figures over directions", "known_error": "In our tests on CdTe, ZnGeP₂, GaAs and ZnO, whose gaps in r²SCAN are under 1.5 eV, the largest entries were 1.2, 1.2, 1.35 and 3.2 times those measured with infrared light (ZnO's by Zu et al., arXiv:2304.14532), and a smaller entry was far rougher."}, "notes": ["The response has local fields but no excitons, and keeps r²SCAN's own gap, which is about 1.0 eV on its k-mesh, though a mesh can miss the band edges.", "d is half of χ⁽²⁾, in Voigt's notation with x, y and z along a, b and c. Symmetry, and Kleinman's at low frequency, gives the entries that aren't listed, and all change sign in the inverted crystal.", "A powder's d is Kurtz and Perry's root mean square over orientations, which ignores phase matching. The largest d is a size, without its sign.", "A direction in square brackets is a lattice vector's.", "The values leave out spin–orbit coupling.", "The remaining notes are on the crystal's structure and ground state.", "Without spin–orbit coupling, a narrow gap in r²SCAN+rVV10 of a compound of Sb, Te, Hg or Tl can be too wide as well as too narrow."], "caution": "The crystal's structure or ground state is in some doubt; see the notes after the results.", "structure": {"cell": {"a": 4.163, "b": 16.073, "c": 13.542, "beta": 90.15}, "sites": [["Ga", "4a", 0, 0.0042, 0], ["Ga", "4a", 0.0011, 0.3869, 0.6572], ["Te", "4a", 0.0011, 0.3083, 0.0809], ["Te", "4a", 0.001, 0.2391, 0.731], ["Te", "4a", 0.0014, 0.0139, 0.1981], ["Te", "4a", 0.4987, 0.3558, 0.9294], ["Te", "4a", 0.4996, 0.1031, 0.9584]], "relaxed_in": "r²SCAN+rVV10", "starting_structure": "a calculated one from the Open Quantum Materials Database"}, "values": {"powder_d_pm_per_V": 206, "largest_d_with_pump_and_harmonic_polarised_alike_pm_per_V": 337, "light_polarised_for_that_d": "along [2 0 −1]", "d_pm_per_V": {"d33": 318, "d31": 197, "d11": -10.9, "d32": 0.84, "d13": -0.76, "d12": -0.47}, "refractive_indices_for_light_polarised": {"along b": 3.16, "along c": 3.374, "along a": 4.21}, "miller_ratio_pm_per_V": 0.118}, "ground_state": {"method": "r²SCAN+rVV10", "program": "dft", "energy_above_hull_meV_per_atom": 8, "magnetic_order": "none"}, "notes_on_the_results": {"notes": ["Miller's ratio is the powder's d over the cube of the mean linear susceptibility. The run bounds its own numerical error at 0.10 pm/V in an entry of d.", "The remaining notes are on the crystal's structure and ground state.", "The crystal's structure is within 0.1 Å of space group Cmc2_1.", "The crystal lies 8 meV per atom above another structure of this formula, one from the Materials Project in space group I4/m."]}, "run_times": {"this_property": ["r²SCAN DFPT Raman tensors and χ⁽²⁾ with their ground state (14 atoms, 24 k-points, 192-point k-mesh for the density and further k-points of its own for the field's response): 65 min on 16 vCPUs (Intel Xeon)."]}}